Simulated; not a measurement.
{"title": "Selective deposition: binding and first reactions of SiMe₃(NMe₂) [(dimethylamino)trimethylsilane] on α-cristobalite SiO₂(101) with 4.9 Cl per nm²", "notation": "A star marks what is bound to the surface. Me is methyl and NMe₂ is dimethylamido.", "series": [{"series": "Selective deposition: SiMe₃(NMe₂) [(dimethylamino)trimethylsilane] on each surface", "what_changes": "the surface"}, {"series": "Selective deposition: each inhibitor on α-cristobalite SiO₂(101) with 4.9 Cl per nm²", "what_changes": "the inhibitor"}], "method": {"slab": "The slab was cut from the bulk crystal, with two sheets of tetrahedra. Its lowest layers are held at the bulk's places, and their cut bonds are capped with H. Its top was annealed with the learned potential PET-MAD-S 1.6, and r²SCAN+rVV10 then chose among several forms. For this record DFT relaxed all but the 40 held atoms of the slab's 104 (Si₃₂H₈O₅₆Cl₈), in a periodic cell of 12.86 by 12.86 Å at 99° (1.63 nm²) that is 30 Å high.", "dft": "Plane-wave PAW DFT, with a cutoff of 540 eV (around which the plane waves fade out), the Γ point alone, Gaussian smearing of 0.01 eV and a dipole correction. Each gas is one molecule in a box, at the same cutoff. Structures were converged on r²SCAN+rVV10's own forces, to 0.03 eV/Å unless a doubt says otherwise, by our optimiser, in which a learned potential only chooses the next point. Each energy is then a single point with a search for lower electronic states, magnetic ones included. The values in HSE06-D3(BJ), optB88-vdW, rev-vdW-DF2 and ωB97M-V are such single points on r²SCAN+rVV10's structures, and not those methods' own minima or saddles.", "search_for_poses": "Poses of the whole molecule were proposed by the learned potential PET-MAD-S 1.6.0 and another learned potential, from 240 starts and by brief heating. DFT relaxed 7 of the lowest. The bound state is the lowest that stayed whole, of those and of the reactions' own starts, and a lower one may exist.", "search_for_reactions": "The sorts of reaction were chosen by rule, from the molecule's groups and the face's sites. Each was searched with the potential PET-MAD (PET-MAD-S 1.6, learned from r²SCAN without spin), with D3(BJ) added, from many docked starts at a few sites of each kind and from the lowest poses, by climbing from half-made bonds and by driving them. A second search with a learned potential proposed further paths. DFT followed the likeliest paths of the likeliest sorts, going by their tops and by how firmly their products are held. A product is its own path's, and a lower one may lie at another site. A saddle has a negative curvature in DFT, and was followed down on both sides. No barrier was searched for between the gas, the bound state and a path's own start. A lower path, or another reaction altogether, may exist.", "warnings": "The optimiser's points go through the program's interface for dynamics, which can warn of a trajectory's energy whenever the search jumps to an unrelated structure. A real change of electronic state at a given structure shows against its single point, and is then listed as a doubt.", "states": "All of these are r²SCAN+rVV10's, unless a key names another method. An atom's number is its place in the cell, and a bonded neighbour is any atom within about 1.3 times the sum of the covalent radii, which at a saddle can be a mere contact. Energies count from the surface before the step, with any arriving gas far away. An imaginary wavenumber is from DFT's curvature along a direction that the optimiser's model gave, so its size is a lower limit. A slab's gap and edges are those of the whole thin slab at its k-points, surface states and underside included, so they aren't the material's own. Where a molecule has no bound empty level, its LUMO is a state of its box. The dipole is the whole cell's, and is positive where its positive end is on top. Lists of vibrations hold the other atoms still, and so can give a smaller imaginary one. Positions are those of the molecule and the atoms that hold it, with the vacuum along +z."}, "known_errors": ["This method's transition states missed our check against measurements: r²SCAN+rVV10 put 18 of 19, mostly of small molecules on silicon and metals, lower against the gas than experiments do, and was off by 0.38 eV on average (76% of their mean size, or 3.7 decades in a rate at 250 °C), and rev-vdW-DF2 by 0.30 eV (59%). A second check judged r²SCAN+rVV10's mean errors by pass marks that we fixed beforehand. Its measurements are mostly of small molecules, and its desorptions mostly of weakly bound ones, near 200 K. The 55 free-energy barriers to desorption from metals were 22% off, mostly too high, which passes, but is no better than guessing one value for all (rev-vdW-DF2 was 30% off, mostly too low, and misses). Without Au and Ag r²SCAN+rVV10's error is 32%, which would miss. The 31 on bare oxides and graphite were 18% off, which passes (rev-vdW-DF2 was 29% off, and misses). The 20 prefactors of desorption were 1.5 decades off, mostly too high, which only just passes, but is no better than guessing one value for all. The 16 free-energy barriers to a first reaction on metals were 26% off, mostly too low, which misses (rev-vdW-DF2 was 26% off, mostly too low, and misses). The 14 free-energy barriers to a layer's decomposition on metals were 51% off, mostly too high, which misses, and is no better than guessing one value for all (rev-vdW-DF2 was 50% off, and misses). The worst was four times too high, in a perfect layer that left its fragments no free site, and 3 more layers gave no value. The 10 chances that a precursor reacts at a collision were 4.2 decades off, too high in 8, which misses, and is no better than guessing one value for all (rev-vdW-DF2 was 4.0 decades off, too high in 8, and misses). About half of those references are our estimates from the dose that saturates a face, whereas the calculation is for its best site. The 12 chances that H₂ or CH₄ reacts at a collision with a metal were 1.6 decades off, too high in 12, which passes (rev-vdW-DF2 was 1.0 decades off, too high in 10, and passes). The 43 full layers' densities were 27% off, which misses. On metals the outcome was right for 42 of 43 molecules that react on heating, and 18 of 27 that leave whole, which misses. Another 5 of its slowest cases hadn't ended. No rate was checked for a precursor of Mo, Ru or Hf, on a native oxide, or for any precursor on a layer.", "In r²SCAN+rVV10, 39 bound states moved by 0.02 eV on average (1% of the binding), and by 0.2 eV at most. The tops of 34 fastest reactions moved by 0.11 eV (11% of the barrier): four were lower by 0.1 to 0.5 eV, and three were higher, the worst by 0.8 and 1.2 eV. Once a slower reaction's top fell by 0.5 eV, which made it the fastest. Both searches share their potentials and their rules for sites, so they can miss the same path.", "Outside the rates, energies are electronic ones, extrapolated to no smearing, with no zero-point, thermal or entropy terms and no spin–orbit coupling. They hold for this slab and coverage, and the slab's size wasn't varied for this case.", "The face is one ideal slab, without steps, defects or impurities other than any that its description names, and it carries one such molecule in each cell.", "These are calculated steps on ideal slabs, and no forecast of whether or where a film grows, even where the methods agree. A rule that we built on such steps called 22 of 50 published cases of selective deposition rightly (44%), where always saying “no selectivity” gets 25."], "binding": {"value": {"quantity": "adsorption energy, which is negative where it binds. With its sign turned it's the barrier to desorption, if none lies in the way of adsorption", "eV": {"r²SCAN+rVV10": -0.41, "HSE06-D3(BJ)": -0.48, "optB88-vdW": -0.58, "rev-vdW-DF2": -0.38, "ωB97M-V": -0.46}, "agreement": "The slab's 5 methods with dispersion agree on the sign, and span 0.20 eV, or 49% of r²SCAN+rVV10's value."}, "relaxed_poses_above_the_lowest_in_r²SCAN+rVV10_eV": "0.00, 0.01, 0.02, 0.02, 0.02, 0.03, 0.03. These are the relaxations' own energies, before any search for a lower magnetic state.", "held_by": "no bond or hydrogen bond, going by distances", "shortest_distances_Å": {"its N to the face's Cl": 3.2}, "states": {"the surface alone": {"bonded_neighbours_Å": {"Cl98": "Si74 2.02"}, "bader_charges_e": {"Cl98": -0.78}, "gap_eV": {"r²SCAN+rVV10": 6.78, "HSE06-D3(BJ)": 7.74}, "band_edges_from_the_vacuum_eV": {"r²SCAN+rVV10": {"highest_filled": -8.57, "lowest_empty": -1.79}, "HSE06-D3(BJ)": {"highest_filled": -9.26, "lowest_empty": -1.52}}, "dipole_e_Å": -0.64}, "the free molecule": {"bonded_neighbours_Å": {"Si105": "N119 1.73, C106 1.87, C110 1.87, C114 1.88", "N119": "C118 1.45, C120 1.45, Si105 1.73"}, "bader_charges_e": {"Si105": 3.02, "N119": -1.51}, "homo_lumo_gap_eV": {"r²SCAN+rVV10": 4.76, "HSE06-D3(BJ)": 5.12}}, "the bound molecule": {"bonded_neighbours_Å": {"Cl98": "Si74 2.01", "Si105": "N119 1.73, C114 1.87, C106 1.87, C110 1.88", "N119": "C118 1.44, C120 1.45, Si105 1.73"}, "bader_charges_e": {"Cl98": -0.78, "Si105": 3.02, "N119": -1.53, "sum over the atoms from the gas": 0.01}, "gap_eV": {"r²SCAN+rVV10": 3.17, "HSE06-D3(BJ)": 4.12}, "dipole_e_Å": -0.6}}, "vibrations": {"method": "r²SCAN+rVV10, harmonic, with imaginary wavenumbers written as negative", "moving_atoms": "C5H15NSi", "zero_point_energy_less_the_reactants_eV": 0.01, "wavenumbers_per_cm": [3104, 3103, 3101, 3095, 3093, 3091, 3089, 3088, 3017, 3016, 3010, 2972, 2954, 2938, 2925, 1517, 1495, 1475, 1469, 1465, 1460, 1455, 1452, 1447, 1443, 1441, 1431, 1314, 1274, 1266, 1264, 1201, 1161, 1116, 1090, 1015, 864, 849, 846, 765, 747, 682, 677, 674, 663, 581, 374, 335, 305, 244, 232, 218, 215, 198, 190, 176, 162, 130, 116, 60, 51, 40, 36, 29, 19, 13]}, "positions_Å": "Si74 1.36 10.50 12.28; Cl98 1.29 11.17 14.18; Si105 1.07 10.06 17.79; C106 1.44 11.89 17.89; H107 0.61 12.48 18.29; H108 2.30 12.06 18.55; H109 1.70 12.31 16.91; C110 0.64 9.46 19.52; H111 0.43 8.39 19.52; H112 -0.24 9.98 19.91; H113 1.46 9.64 20.22; C114 2.58 9.14 17.19; H115 2.82 9.40 16.15; H116 2.46 8.06 17.24; H117 3.44 9.40 17.81; C118 -0.39 8.59 15.92; N119 -0.22 9.81 16.66; C120 -1.39 10.65 16.61; H121 0.52 7.99 15.92; H122 -0.64 8.80 14.87; H123 -1.20 7.96 16.32; H124 -1.23 11.58 17.16; H125 -2.28 10.16 17.04; H126 -1.64 10.91 15.57"}, "reactions": [{"sort": "a swap of its NMe₂ for the face's Cl", "equation": "Cl* + SiMe₃(NMe₂) → NMe₂* + SiMe₃Cl", "reacting_bonds": {"where_the_path's_search_began": "in place of a Cl atom bonded to one Si", "bonds_to_form": ["Si105–Cl104", "N119–Si84"], "bonds_to_break": ["Cl104–Si84", "Si105–N119"]}, "outcome": "Two saddles were found on the path. The product has a lower form, which a learned potential found and DFT relaxed, and the way to it wasn't calculated.", "values": [{"quantity": "barrier, from the bound molecule to the highest saddle", "eV": {"r²SCAN+rVV10": 1.61, "HSE06-D3(BJ)": 1.72, "optB88-vdW": 1.64, "rev-vdW-DF2": 1.63, "ωB97M-V": 1.59}, "agreement": "The slab's 5 methods with dispersion span 0.13 eV, or 8% of r²SCAN+rVV10's value."}, {"quantity": "energy of the highest saddle, from the reactants apart", "eV": {"r²SCAN+rVV10": 1.2, "HSE06-D3(BJ)": 1.24, "optB88-vdW": 1.06, "rev-vdW-DF2": 1.25, "ωB97M-V": 1.13}, "agreement": "The slab's 5 methods with dispersion agree on the sign, and span 0.19 eV, or 16% of r²SCAN+rVV10's value."}, {"quantity": "reaction energy with all the products on the surface, from the reactants apart", "eV": {"r²SCAN+rVV10": -0.62, "HSE06-D3(BJ)": -0.72, "optB88-vdW": -0.76, "rev-vdW-DF2": -0.58, "ωB97M-V": -0.68}, "agreement": "The slab's 5 methods with dispersion agree on the sign, and span 0.18 eV, or 29% of r²SCAN+rVV10's value."}, {"quantity": "reaction energy with the by-product in the gas, from the reactants apart", "eV": {"r²SCAN+rVV10": -0.37, "HSE06-D3(BJ)": -0.4, "optB88-vdW": -0.4, "rev-vdW-DF2": -0.35, "ωB97M-V": -0.4}, "agreement": "The slab's 5 methods with dispersion agree on the sign, and span 0.05 eV, or 14% of r²SCAN+rVV10's value."}, {"quantity": "the same, with the product in its settled form", "eV": {"r²SCAN+rVV10": -0.49, "HSE06-D3(BJ)": -0.5, "optB88-vdW": -0.52, "rev-vdW-DF2": -0.46, "ωB97M-V": -0.52}, "agreement": "The slab's 5 methods with dispersion agree on the sign, and span 0.06 eV, or 12% of r²SCAN+rVV10's value."}, {"quantity": "desorption energy of the by-product, which includes the surface's relaxation afterwards, with no barrier searched for", "eV": {"r²SCAN+rVV10": 0.24, "HSE06-D3(BJ)": 0.31, "optB88-vdW": 0.36, "rev-vdW-DF2": 0.23, "ωB97M-V": 0.28}, "agreement": "The slab's 5 methods with dispersion agree on the sign, and span 0.13 eV, or 54% of r²SCAN+rVV10's value."}], "states": [{"state": "the path's start", "is": "a minimum", "energy_eV": -0.38, "lengths_Å": {"Si105–Cl104": 4.07, "N119–Si84": 4.5, "Cl104–Si84": 2.01, "Si105–N119": 1.73}, "bonded_neighbours_Å": {"Si84": "O88 1.61, O79 1.61, O60 1.62, Cl104 2.01", "Cl104": "Si84 2.01", "Si105": "N119 1.73, C106 1.87, C110 1.87, C114 1.88", "N119": "C118 1.44, C120 1.44, Si105 1.73"}, "bader_charges_e": {"Si84": 3.3, "Cl104": -0.78, "Si105": 3.02, "N119": -1.54, "sum over the atoms from the gas": 0.01}, "gap_eV": {"r²SCAN+rVV10": 3.15, "HSE06-D3(BJ)": 4.08}, "dipole_e_Å": -0.58}, {"state": "saddle 1", "is": "a saddle", "energy_eV": 0.11, "lengths_Å": {"Si105–Cl104": 3.43, "N119–Si84": 2.62, "Cl104–Si84": 2.06, "Si105–N119": 1.8}, "angles_deg": {"Si84–Cl104–Si105": 82, "N119–Si105–Cl104": 58, "Cl104–Si84–N119": 76, "Si105–N119–Si84": 115}, "imaginary_wavenumber_per_cm": 79, "bonded_neighbours_Å": {"Si84": "O88 1.63, O79 1.63, O60 1.65, Cl104 2.06", "Cl104": "Si84 2.06", "Si105": "N119 1.80, C110 1.86, C106 1.87, C114 1.87", "N119": "C120 1.46, C118 1.47, Si105 1.80"}, "bader_charges_e": {"Si84": 3.26, "Cl104": -0.79, "Si105": 2.99, "N119": -1.47}, "gap_eV": {"r²SCAN+rVV10": 4.58, "HSE06-D3(BJ)": 5.47}, "dipole_e_Å": -0.24}, {"state": "intermediate 1", "is": "a minimum", "energy_eV": 0.04, "lengths_Å": {"Si105–Cl104": 3.3, "N119–Si84": 2.12, "Cl104–Si84": 2.11, "Si105–N119": 1.86}}, {"state": "saddle 2", "is": "a saddle", "energy_eV": 1.2, "lengths_Å": {"Si105–Cl104": 2.31, "N119–Si84": 1.86, "Cl104–Si84": 2.47, "Si105–N119": 2.21}, "angles_deg": {"Si84–Cl104–Si105": 90, "N119–Si105–Cl104": 71, "Cl104–Si84–N119": 74, "Si105–N119–Si84": 111}, "imaginary_wavenumber_per_cm": 100, "bonded_neighbours_Å": {"Si84": "O88 1.62, O79 1.66, O60 1.66, N119 1.86, Cl104 2.47", "Cl104": "Si105 2.31, Si84 2.47", "Si105": "C110 1.86, C114 1.88, C106 1.90, N119 2.21, Cl104 2.31", "N119": "C120 1.48, C118 1.48, Si84 1.86, Si105 2.21"}, "bader_charges_e": {"Si84": 3.25, "Cl104": -0.75, "Si105": 2.89, "N119": -1.48}, "gap_eV": {"r²SCAN+rVV10": 4.9, "HSE06-D3(BJ)": 5.75}, "dipole_e_Å": -0.26}, {"state": "the path's end", "is": "a minimum", "energy_eV": -0.62, "lengths_Å": {"Si105–Cl104": 2.09, "N119–Si84": 1.68, "Cl104–Si84": 5.8, "Si105–N119": 5.14}, "bonded_neighbours_Å": {"Si84": "O88 1.62, O60 1.63, O79 1.64, N119 1.68", "Cl104": "Si105 2.09", "Si105": "C110 1.86, C106 1.86, C114 1.86, Cl104 2.09", "N119": "C118 1.45, C120 1.46, Si84 1.68"}, "bader_charges_e": {"Si84": 3.32, "Cl104": -0.81, "Si105": 2.95, "N119": -1.58}, "gap_eV": {"r²SCAN+rVV10": 4.26, "HSE06-D3(BJ)": 5.23}, "dipole_e_Å": -0.3}, {"state": "the surface after the step", "is": "a minimum", "lengths_Å": {"N119–Si84": 1.68}, "bonded_neighbours_Å": {"Si84": "O88 1.62, O60 1.64, O79 1.64, N119 1.68", "N119": "C118 1.45, C120 1.46, Si84 1.68"}, "bader_charges_e": {"Si84": 3.32, "N119": -1.59}, "gap_eV": {"r²SCAN+rVV10": 4.32, "HSE06-D3(BJ)": 5.3}, "band_edges_from_the_vacuum_eV": {"r²SCAN+rVV10": {"highest_filled": -5.86, "lowest_empty": -1.53}, "HSE06-D3(BJ)": {"highest_filled": -6.56, "lowest_empty": -1.26}}, "dipole_e_Å": -0.39}, {"state": "the leaving gas", "is": "a molecule of SiC₃H₉Cl", "lengths_Å": {"Si105–Cl104": 2.08}, "bonded_neighbours_Å": {"Cl104": "Si105 2.08", "Si105": "C106 1.86, C114 1.86, C110 1.86, Cl104 2.08"}, "bader_charges_e": {"Cl104": -0.81, "Si105": 2.96}, "homo_lumo_gap_eV": {"r²SCAN+rVV10": 7.08, "HSE06-D3(BJ)": 7.34}}, {"state": "the settled product", "bonded_neighbours_Å": {"Si84": "O79 1.63, O88 1.63, O60 1.63, N119 1.68", "N119": "C118 1.45, C120 1.46, Si84 1.68"}, "bader_charges_e": {"Si84": 3.32, "N119": -1.57}, "gap_eV": {"r²SCAN+rVV10": 4.35, "HSE06-D3(BJ)": 5.34}, "dipole_e_Å": -0.41}], "vibrations_at_its_top": {"method": "r²SCAN+rVV10, harmonic, with imaginary wavenumbers written as negative", "moving_atoms": "C5H15ClNO2Si2", "zero_point_energy_less_the_reactants_eV": 0.11, "wavenumbers_per_cm": [3173, 3145, 3141, 3136, 3129, 3125, 3108, 3104, 3094, 3083, 3054, 3047, 3028, 3024, 3007, 1510, 1503, 1490, 1481, 1468, 1463, 1456, 1448, 1443, 1441, 1436, 1417, 1283, 1273, 1264, 1241, 1182, 1139, 1100, 1037, 1030, 978, 921, 873, 861, 840, 795, 769, 696, 680, 667, 647, 637, 624, 584, 495, 482, 403, 379, 365, 355, 337, 329, 318, 297, 292, 277, 266, 264, 253, 230, 204, 190, 184, 171, 142, 136, 103, 88, 71, 57, 40, -108]}, "positions_Å": {"saddle 2": "O60 0.13 4.80 11.94; O79 -1.17 6.85 12.31; Si84 0.04 6.02 13.07; O88 1.44 6.82 12.90; Cl104 0.68 4.22 14.63; Si105 0.92 5.78 16.32; C106 1.78 4.40 17.31; H107 2.63 3.99 16.76; H108 2.14 4.81 18.26; H109 1.10 3.57 17.54; C110 2.34 6.92 15.93; H111 2.90 7.05 16.85; H112 2.10 7.90 15.53; H113 3.00 6.42 15.22; C114 -0.26 6.34 17.67; H115 -0.83 7.26 17.52; H116 0.37 6.49 18.55; H117 -0.96 5.55 17.93; C118 -1.80 6.10 15.09; N119 -0.44 6.60 14.77; C120 -0.47 8.07 14.82; H121 -1.79 5.01 15.16; H122 -2.51 6.41 14.32; H123 -2.14 6.52 16.03; H124 0.47 8.47 14.43; H125 -0.58 8.40 15.85; H126 -1.29 8.48 14.23", "the surface after the step": "O60 0.04 4.71 11.87; O79 -1.37 6.76 12.40; Si84 -0.06 5.94 12.94; O88 1.25 6.89 12.83; C118 -1.12 4.59 15.09; N119 -0.11 5.48 14.55; C120 0.65 6.14 15.61; H121 -1.60 4.02 14.29; H122 -1.89 5.14 15.64; H123 -0.66 3.87 15.77; H124 1.40 6.80 15.19; H125 1.15 5.40 16.23; H126 -0.01 6.73 16.25"}}, {"sort": "scission of its Si–NMe₂ bond", "equation": "SiMe₃(NMe₂) → SiMe₃* + NMe₂*, opening one of the face's Si–O bonds", "reacting_bonds": {"where_the_path's_search_began": "with the molecule's Si brought to an O atom bonded to two Si, and its N to a Si atom bonded to one Cl and three O, across the bond between those", "bonds_to_form": ["Si105–O85", "N119–Si81"], "bonds_to_break": ["Si105–N119", "O85–Si81"]}, "outcome": "Two saddles were found on the path.", "values": [{"quantity": "barrier, from the bound molecule to the highest saddle", "eV": {"r²SCAN+rVV10": 2.75, "HSE06-D3(BJ)": 2.88, "optB88-vdW": 2.79, "rev-vdW-DF2": 2.85, "ωB97M-V": 2.55}, "agreement": "The slab's 5 methods with dispersion span 0.33 eV, or 12% of r²SCAN+rVV10's value."}, {"quantity": "energy of the highest saddle, from the reactants apart", "eV": {"r²SCAN+rVV10": 2.35, "HSE06-D3(BJ)": 2.39, "optB88-vdW": 2.21, "rev-vdW-DF2": 2.46, "ωB97M-V": 2.09}, "agreement": "The slab's 5 methods with dispersion agree on the sign, and span 0.37 eV, or 16% of r²SCAN+rVV10's value."}, {"quantity": "reaction energy with all the products on the surface, from the reactants apart", "eV": {"r²SCAN+rVV10": 2.05, "HSE06-D3(BJ)": 2.09, "optB88-vdW": 1.94, "rev-vdW-DF2": 2.25, "ωB97M-V": 1.77}, "agreement": "The slab's 5 methods with dispersion agree on the sign, and span 0.48 eV, or 23% of r²SCAN+rVV10's value."}], "notes": ["Where two minima follow each other on the path, the saddle between them wasn't located. They can differ in conformation or in bonding."], "states": [{"state": "saddle 2", "is": "a saddle", "energy_eV": 2.35, "lengths_Å": {"Si105–O85": 1.79, "N119–Si81": 1.78, "Si105–N119": 2.53, "O85–Si81": 2.27}, "angles_deg": {"N119–Si105–O85": 68, "Si81–O85–Si105": 99, "Si105–N119–Si81": 90, "O85–Si81–N119": 75}, "imaginary_wavenumber_per_cm": 94, "bonded_neighbours_Å": {"Si81": "O78 1.63, O57 1.66, O85 2.27, N119 1.78, Cl101 2.07", "O85": "Si61 1.64, Si105 1.79, Si81 2.27", "Si105": "O85 1.79, C110 1.86, C114 1.87, C106 1.88", "N119": "C120 1.47, C118 1.47, Si81 1.78"}, "bader_charges_e": {"Si81": 3.23, "O85": -1.68, "Si105": 2.99, "N119": -1.5, "sum over the atoms from the gas": 0.09}, "gap_eV": {"r²SCAN+rVV10": 4.56, "HSE06-D3(BJ)": 5.49}, "dipole_e_Å": -0.2}, {"state": "the path's end", "is": "a minimum", "energy_eV": 2.05, "lengths_Å": {"Si105–O85": 1.71, "N119–Si81": 1.7, "Si105–N119": 3.09, "O85–Si81": 3.24}, "bonded_neighbours_Å": {"Si81": "O78 1.60, O57 1.63, N119 1.70, Cl101 2.03", "O85": "Si61 1.61, Si105 1.71", "Si105": "O85 1.71, C114 1.87, C110 1.87, C106 1.89", "N119": "C120 1.46, C118 1.46, Si81 1.70"}, "bader_charges_e": {"Si81": 3.25, "O85": -1.69, "Si105": 3.02, "N119": -1.54, "sum over the atoms from the gas": 0.09}, "gap_eV": {"r²SCAN+rVV10": 4.5, "HSE06-D3(BJ)": 5.48}, "dipole_e_Å": -0.25}]}], "rates": {"about": "Rates are by transition-state theory, from each named method's energies on r²SCAN+rVV10's structures, with a value for each temperature. The spread is the range of the methods' logarithms. rev-vdW-DF2 and optB88-vdW are close kin, so their agreement shows little. Gases are ideal, with their translation, rigid rotation, symmetry number and spin. Calculated vibrations are r²SCAN+rVV10's harmonic ones, of the whole molecule and of the surface's light atoms that it engages. A small imaginary one counts as real, and any under 50 cm⁻¹ is raised to that. Estimated vibrations come from a rule of ours, which turns a gas's rigid motions into soft vibrations and is fitted to calculated ones, so their prefactors are only typical ones. On 919 calculated states, most of them outside that fit, it misses the free energy's thermal part by 12% on average (about 13-fold in a rate at 280 °C), and by far more with bulky ligands, so it's shifted to match a like calculated state where there is one. Every site is taken to cover 0.2 nm², to match the calculated one, to ignore its neighbours and to trap each molecule that strikes it while it's empty. Desorption follows from that by detailed balance. “At once” marks a constant over kT/h, about 10¹³ s⁻¹, where this theory fails and no spread is given. A reaction's rate is how fast an unreacted site is converted for good, if that were its only reaction. A product can fall back until its by-product leaves, or until a further step uses it up, which is assumed to take a second. Only the time that a site spends unreacted is counted, so a rate can exceed that step's. The rate includes the wait for a molecule, so it can't exceed the collisions, and methods that all reach that limit may still differ on the barrier. Tunnelling, other conformers and a weakly bound molecule's free gliding are left out, so the spread isn't the whole error. These are single steps on an ideal face, and not rates of growth.", "celsius": [150, 250, 350, 450], "gas_pressure_Pa": 10, "log10_collisions_with_a_site_per_second": [4.4, 4.3, 4.3, 4.3], "the_whole_molecule": {"vibrations": "calculated", "entropy_of_adsorption_J_per_mol_K_at_250_C_and_1_bar": -161, "desorption": {"log10_rate_constant_per_second": {"r²SCAN+rVV10": ["at once", "at once", "at once", "at once"], "rev-vdW-DF2": ["at once", "at once", "at once", "at once"], "optB88-vdW": [10.9, 12.0, 12.7, "at once"], "HSE06-D3(BJ)": [12.1, 12.9, "at once", "at once"], "ωB97M-V": [12.3, "at once", "at once", "at once"]}}, "log10_share_of_sites_taken_if_it_did_not_react": {"r²SCAN+rVV10": [-8.6, -9.3, -9.8, -10.1], "rev-vdW-DF2": [-8.8, -9.5, -10.0, -10.3], "optB88-vdW": [-6.5, -7.7, -8.4, -8.9], "HSE06-D3(BJ)": [-7.7, -8.6, -9.2, -9.6], "ωB97M-V": [-7.9, -8.8, -9.4, -9.8], "spread": [2.3, 1.8, 1.6, 1.4]}}, "reactions": [{"equation": "Cl* + SiMe₃(NMe₂) → NMe₂* + SiMe₃Cl", "vibrations": "calculated", "over_its_transition_state_from_the_bound_molecule": {"log10_prefactor_per_second_at_250_C": 9.2, "arrhenius_activation_energy_eV_at_250_C": {"r²SCAN+rVV10": 1.65, "rev-vdW-DF2": 1.67, "optB88-vdW": 1.68, "HSE06-D3(BJ)": 1.76, "ωB97M-V": 1.64}, "log10_rate_constant_per_second": {"r²SCAN+rVV10": [-10.5, -6.7, -4.2, -2.3], "rev-vdW-DF2": [-10.8, -6.9, -4.4, -2.5], "optB88-vdW": [-10.8, -7.0, -4.4, -2.5], "HSE06-D3(BJ)": [-11.8, -7.8, -5.1, -3.1], "ωB97M-V": [-10.3, -6.6, -4.1, -2.2], "spread": [1.5, 1.2, 1.0, 0.9]}}, "log10_reverse_rate_constant_per_second": {"r²SCAN+rVV10": [-12.0, -7.9, -5.0, -3.0], "rev-vdW-DF2": [-12.2, -8.0, -5.1, -3.1], "optB88-vdW": [-12.0, -7.9, -5.0, -3.0], "HSE06-D3(BJ)": [-13.6, -9.2, -6.1, -3.9], "ωB97M-V": [-12.0, -7.9, -5.0, -3.0], "spread": [1.6, 1.3, 1.1, 0.9]}, "desorption_of_its_by_product": "at once", "log10_chance_that_a_colliding_molecule_reacts_before_it_leaves": {"r²SCAN+rVV10": [-23.4, -20.4, -18.3, -16.7], "rev-vdW-DF2": [-24.0, -20.8, -18.6, -17.0], "optB88-vdW": [-21.7, -19.0, -17.1, -15.7], "HSE06-D3(BJ)": [-23.9, -20.7, -18.6, -17.0], "ωB97M-V": [-22.7, -19.7, -17.7, -16.3], "spread": [2.3, 1.8, 1.5, 1.3]}, "log10_rate_per_site_per_second_if_it_were_the_only_reaction": {"r²SCAN+rVV10": [-19.1, -16.1, -14.0, -12.5], "rev-vdW-DF2": [-19.6, -16.5, -14.4, -12.8], "optB88-vdW": [-17.3, -14.7, -12.8, -11.5], "HSE06-D3(BJ)": [-19.5, -16.4, -14.3, -12.7], "ωB97M-V": [-18.3, -15.4, -13.5, -12.0], "spread": [2.3, 1.8, 1.6, 1.3]}}, {"equation": "SiMe₃(NMe₂) → SiMe₃* + NMe₂*, opening one of the face's Si–O bonds", "note": "By r²SCAN+rVV10 at 150 °C its product mostly falls back, so its rate rests on the assumed further step, and would be higher if that is quicker.", "vibrations": "calculated and estimated", "over_its_transition_state_from_the_bound_molecule": {"log10_prefactor_per_second_at_250_C": 9.2, "log10_rate_constant_per_second": {"r²SCAN+rVV10": [-24.1, -17.8, -13.4, -10.3], "rev-vdW-DF2": [-25.3, -18.7, -14.2, -11.0], "optB88-vdW": [-24.5, -18.1, -13.7, -10.5], "HSE06-D3(BJ)": [-25.6, -18.9, -14.4, -11.2], "ωB97M-V": [-21.7, -15.8, -11.8, -8.9], "spread": [3.9, 3.1, 2.6, 2.3]}}, "log10_rate_per_site_per_second_if_it_were_the_only_reaction": {"r²SCAN+rVV10": [-41.7, -36.8, -33.5, -31.1], "rev-vdW-DF2": [-44.1, -38.8, -35.2, -32.5], "optB88-vdW": [-40.4, -35.8, -32.7, -30.4], "HSE06-D3(BJ)": [-42.2, -37.3, -33.9, -31.5], "ωB97M-V": [-38.4, -34.2, -31.3, -29.2], "spread": [5.7, 4.6, 3.9, 3.3]}}]}, "run_times": ["placing of the adsorbate's starts, by geometry alone: 7 s on 4 vCPUs (AMD EPYC).", "relaxations with a learned potential, and not DFT, 2 runs (126 atoms): 1 to 57 s each on one shared H100.", "anneals by molecular dynamics, and relaxations with a learned potential, and not DFT, 3 runs (112 to 126 atoms): 43 to 82 s each on one shared H100.", "search for poses with the learned potential PET-MAD-S 1.6.0 and D3 (126 atoms): 1,157 s on 16 vCPUs (AMD EPYC).", "r²SCAN+rVV10 relaxation, with the learned potential PET-MAD choosing the steps, 14 runs (104 to 126 atoms): 42 to 168 s each on 16 vCPUs (AMD EPYC, Intel Xeon).", "r²SCAN+rVV10 single point, with a search for lower electronic states, 19 runs (104 to 126 atoms): 49 to 224 s each on 16 vCPUs (AMD EPYC, Intel Xeon).", "r²SCAN+rVV10 relaxation of a molecule in the DFT code, with the learned potential PET-MAD choosing the steps, 2 runs (14 to 22 atoms): 37 to 94 s each on 8 vCPUs (AMD EPYC, Intel Xeon).", "r²SCAN+rVV10 single point of a molecule in the DFT code, with a search for lower electronic states, 2 runs (14 to 22 atoms): 38 to 95 s each on 8 vCPUs (AMD EPYC, Intel Xeon).", "search for the step's paths with the learned potential PET-MAD and D3(BJ), 2 runs (126 atoms): 1,908 to 4,237 s each on 16 vCPUs (AMD EPYC, Intel Xeon).", "first guesses at the step's saddles with the learned potential PET-MAD and D3(BJ), 2 runs (126 atoms): 330 to 429 s each on 16 vCPUs (AMD EPYC, Intel Xeon).", "searches for saddles and their ends with a learned potential, and not DFT, 6 runs (126 atoms): 21 to 419 s each on one shared H100.", "turning groups about their bonds, with no energies, 2 runs: 3 s each on 4 vCPUs (AMD EPYC).", "checks of the proposed structures with the learned potential PET-MAD and D3(BJ), 2 runs (126 atoms): 201 to 208 s each on 8 vCPUs (AMD EPYC).", "r²SCAN+rVV10 search for saddles and their ends in the DFT code, with the learned potential PET-MAD choosing the steps, 2 runs (126 atoms): 1,260 to 2,062 s each on 32 vCPUs (Intel Xeon).", "rev-vdW-DF2 single point, with a search for lower electronic states, 3 runs (104 to 126 atoms): 49 to 59 s each on 16 vCPUs (AMD EPYC).", "optB88-vdW single point, with a search for lower electronic states, 3 runs (104 to 126 atoms): 42 to 71 s each on 16 vCPUs (AMD EPYC, Intel Xeon).", "HSE06-D3(BJ) single point, with a search for lower electronic states, 3 runs (104 to 126 atoms): 204 to 652 s each on 16 vCPUs (AMD EPYC, Intel Xeon).", "ωB97M-V single point, with a search for lower electronic states, 3 runs (104 to 126 atoms): 459 to 508 s each on 16 vCPUs (AMD EPYC).", "rev-vdW-DF2 single point of a molecule in the DFT code, with a search for lower electronic states, 2 runs (14 to 22 atoms): 22 to 70 s each on 8 vCPUs (AMD EPYC, Intel Xeon).", "optB88-vdW single point of a molecule in the DFT code, with a search for lower electronic states, 2 runs (14 to 22 atoms): 22 to 70 s each on 8 vCPUs (AMD EPYC, Intel Xeon).", "HSE06-D3(BJ) single point of a molecule in the DFT code, with a search for lower electronic states (22 atoms): 11 s on one H200.", "ωB97M-V single point of a molecule in the DFT code, with a search for lower electronic states (22 atoms): 17 s on one H200.", "HSE06-D3(BJ) single point of a molecule in the DFT code, with a search for lower electronic states (14 atoms): 101 s on 8 vCPUs (Intel Xeon).", "ωB97M-V single point of a molecule in the DFT code, with a search for lower electronic states (14 atoms): 234 s on 8 vCPUs (Intel Xeon).", "rev-vdW-DF2 single points on 5 structures in the DFT code, with a search for lower electronic states (126 atoms): 216 s on 16 vCPUs (AMD EPYC).", "optB88-vdW single points on 5 structures in the DFT code, with a search for lower electronic states (126 atoms): 272 s on 16 vCPUs (AMD EPYC).", "HSE06-D3(BJ) single points on 5 structures in the DFT code, with a search for lower electronic states (126 atoms): 936 s on 16 vCPUs (AMD EPYC).", "ωB97M-V single points on 5 structures in the DFT code, with a search for lower electronic states (126 atoms): 2,964 s on 16 vCPUs (AMD EPYC).", "rev-vdW-DF2 single points on 4 structures in the DFT code, with a search for lower electronic states (126 atoms): 265 s on 16 vCPUs (AMD EPYC).", "optB88-vdW single points on 4 structures in the DFT code, with a search for lower electronic states (126 atoms): 217 s on 16 vCPUs (AMD EPYC).", "HSE06-D3(BJ) single points on 4 structures in the DFT code, with a search for lower electronic states (126 atoms): 1,009 s on 16 vCPUs (AMD EPYC).", "ωB97M-V single points on 4 structures in the DFT code, with a search for lower electronic states (126 atoms): 2,531 s on 16 vCPUs (AMD EPYC).", "r²SCAN+rVV10 force constants by finite differences in the DFT code, 9 runs (104 to 126 atoms): 359 to 2,985 s each on 16 vCPUs (AMD EPYC, Intel Xeon).", "r²SCAN+rVV10 force constants by finite differences in the DFT code, 2 runs (14 to 22 atoms): 552 to 930 s each on 8 vCPUs (AMD EPYC)."]}